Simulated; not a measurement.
{"formula": "MnPdS4", "space_group": "Imma", "property": "band gap", "method": {"name": "HSE06, without phonons or spin–orbit coupling", "program": "dft", "known_error": "In our tests on 44 magnetic insulators of 3d metals, HSE06 missed the measured gap, mostly an edge of absorption, by 0.7 eV on average, and was usually too wide."}, "notes": ["Whether the gap is direct is judged in the zone of the magnetic cell, which is twice as large as the crystal's primitive cell and folds its bands.", "HSE06 can hold up moments and open a false gap in a compound that is really a metal, as many with one d electron or a mixed valence are.", "The remaining notes are on the crystal's structure and ground state.", "r²SCAN can choose the wrong magnetic order, or give one to a crystal that really has none."], "caution": "The crystal's structure or ground state is in some doubt; see the notes after the results.", "structure": {"cell": {"a": 6.765, "b": 7.076, "c": 9.72}, "sites": [["Mn", "4c", 0.25, 0.25, 0.25], ["Pd", "4a", 0, 0, 0], ["S", "8h", 0, 0.0206, 0.2462], ["S", "8i", 0.2374, 0.25, 0.0093]], "relaxed_in": "r²SCAN", "starting_structure": "a calculated one from the Alexandria database"}, "values": {"band_gap_eV": 0.62, "gap_type": "indirect", "least_direct_gap_eV": 0.75}, "ground_state": {"method": "r²SCAN", "program": "dft", "energy_above_hull_meV_per_atom": 65, "band_gap_eV": 0.26, "magnetic_order": "antiferromagnetic"}, "notes_on_the_results": {"notes": ["The remaining notes are on the crystal's structure and ground state.", "Calculated moments can open a gap as narrow as this crystal's in one that is really a metal, as r²SCAN's do in TaSe₂, though a real gap may also be wider."]}, "run_times": {"this_property": ["HSE06 single point with band energies, 2 runs (24 atoms, 3×3×3 k-mesh, spin-polarised): 86 s (bands at 5 k-points) and 88 s (bands at 7 k-points) on 16 vCPUs (AMD EPYC).", "HSE06 single point with band energies (24 atoms, 3×3×3 k-mesh, bands at 5 k-points, spin-polarised): 56 s on 32 vCPUs (AMD EPYC).", "PBEsol+U single point, 6 runs (24 atoms, 8 k-points, spin-polarised): 11 to 21 s each on 4 vCPUs, summing to 1.7 min.", "PBEsol+U search for the lowest filling of the orbitals (24 atoms, 8 k-points, spin-polarised, light settings): 16 s on 4 vCPUs (Intel Xeon).", "Together these used 84 vCPU-minutes."]}}